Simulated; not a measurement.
{"formula": "TiTaGaN", "space_group": "P-6m2", "property": "optical response and colour of a metal", "method": {"name": "r²SCAN", "program": "dft", "known_error": "In our tests on 21 metals, its reflectance near 633 nm missed the measured one by 4 percentage points in the median, but by 19 to 28 in copper, TiN and AuAl₂, and in an earlier test by 38 in VN."}, "notes": ["The spectrum is that of independent particles, without local fields or spin–orbit coupling. The free electrons' damping isn't calculated, but taken as 0.1 eV. The transitions between bands are smeared by 0.1 eV, and their lifetimes, which would smooth peaks and dips, are left out.", "A reflectance is a flat surface's at normal incidence, and the colour is that of its mirror reflection in daylight. They and ε are means over polarisations. The film is free-standing and has that mean ε, and the sunlight is AM1.5G. The sphere is far smaller than the wavelength, and a value for a range is a mean over photon energy. The dip is the lowest clear local minimum from 390 to 750 nm, and its place is only rough.", "The lowest plasmon is taken as the first energy at which ε₁ rises through zero with an ε₂ under 2, or under 5 if that zero is sharp. The strongest peak of energy loss can lie far higher. Over 8 eV ε₁ often grazes zero, so the plasmon can be many eV wide, and another zero could have counted. Its energy hasn't been tested against measurement."], "structure": {"cell": {"a": 3.005, "c": 13.599}, "sites": [["Ti", "2g", 0, 0, 0.3419], ["Ta", "2h", "1/3", "2/3", 0.1615], ["Ga", "1a", 0, 0, 0], ["Ga", "1d", "1/3", "2/3", 0.5], ["N", "2i", "2/3", "1/3", 0.2588]], "relaxed_in": "r²SCAN", "starting_structure": "a calculated one from the Open Quantum Materials Database"}, "values": {"unscreened_plasma_energy_of_free_electrons_eV": 4.29, "least_unscreened_plasma_energy_over_polarisations_eV": 2.48, "polarisation_of_plasmon_and_onset": "across c", "lowest_plasmon_eV": 17.0, "interband_onset_eV": null, "reflectance_percent": {"450 nm": 56, "550 nm": 51, "633 nm": 50, "650 nm": 51}, "permittivity_at_633_nm": {"ε1": 5.0, "ε2": 19}, "dip_in_reflectance": {"wavelength_nm": 600, "reflectance_percent": 48}, "interband_ε2": {"0.5 eV": 24, "0.75 eV": 46, "1 eV": 39, "1.25 eV": 30, "1.5 eV": 18, "2 eV": 18, "3 eV": 15, "5 eV": 10}, "colour_CIELAB": {"L*": 77, "a*": -1, "b*": -4, "C*": 4}, "sunlight_absorbed_by_an_opaque_piece_percent": 44, "daylight_through_a_10_nm_film_percent": 21, "width_of_hyperbolic_range_eV": 0.04, "absorption_of_a_small_sphere_in_water_um2_per_um3": {"400 to 700 nm": 12, "700 to 1350 nm": 5.4}, "mean_interband_ε2_from_800_to_2500_nm": 34}, "ground_state": {"method": "r²SCAN", "program": "dft", "energy_above_hull_meV_per_atom": 106, "magnetic_order": "none"}, "notes_on_the_results": {"notes": ["The free electrons' plasma energy is 4.29 eV (4.9 across c and 2.5 along c). The plasmon is given for light polarised across c, where the crystal conducts best. That polarisation's ε₁ first rises through zero at 1.58 eV, but with an ε₂ of 18 that is too damped to count as a plasmon. The lowest zero that is sharp, or has little loss, is the plasmon at 17.00 eV.", "Up to 8 eV, the mean ε₂ of the transitions between bands has local peaks of 45 at 0.8 eV and 23 at 2.5 eV. For light polarised across c, the ε₂ of the transitions between bands is already over 1 at 0.3 eV, the lowest energy that is looked at, so no onset is given. A clear window, in which it stays under 1 just above the plasmon, is looked for only where the plasmon lies under 5 eV.", "The absorption of a small sphere of it in water has no strong, clear peak between 0.5 and 5 eV, but rises to 41 μm² per μm³ by 5 eV. The sphere's plasmon needs ε₁ near −3.5 and a small ε₂.", "From 5.16 eV to 6.40 eV, ε₁ is negative for one polarisation and positive for another, and that is the widest of several such stretches. But to count as hyperbolic it has to be larger in size than ε₂ in both, and no such range is 0.05 eV wide. Within that stretch it comes nearest at 5.71 eV, where ε is −1.5 + 9.9i across c and 1.6 + 10i along c."]}, "run_times": {"this_property": ["r²SCAN single point with independent-particle optics (8 atoms, 784 k-points, 99 bands, k·p interpolation between the k-points): 75 s on 4 vCPUs (AMD EPYC)."]}}